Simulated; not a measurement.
{"series": "Core levels after adsorption of butyl compounds, BuX, on hydroxylated anatase TiO₂(001), with 4.7 terminal OH per nm²", "what_changes": "the head group X", "about": "These values are gathered from the members' own records, and the series may have further members that aren't given here. A pair of members is compared in the methods that have both. The methods disagree on it if two put it in opposite orders, each by more than any stated margin, and it's otherwise too close to tell if one is within that margin. Signs are counted likewise. A percentage is null where the mean size is within the margin. Agreement between methods doesn't show that they're right.", "quantities": [{"quantity": "shift of the named atom's line from the free molecule's, in eV", "methods_and_checks": ["Plane-wave PAW DFT in VASP 6.6.1, as the difference of total energies with and without a core hole, corrected on a surface for the hole's periodic images. Each functional takes the same structure, which r²SCAN+rVV10 in our DFT code relaxed, mostly from a learned potential's proposal. Each element's binding energies are tied to one measured line, so the functionals' agreement on their size shows little, and it's their changes between members that test them. The runs have a frozen core, and on our test molecules r²SCAN's 2p shifts of Al, Si, P and S were on average 6 to 7% larger than all-electron PySCF's, by up to 0.6 eV, and some metals' were off by as large a share or more. A small shift whose initial- and final-state parts nearly cancel can be off by a larger one. A member with unlike atoms of an element gives the sort that its note names. Unless the quantity names an element, that atom can be of another element from one member to the next, as the one that binds comes first. Outside metals each face has its own zero, its vacuum level, so a change of binding energy between faces includes that of their potentials, and spectra wouldn't show it as it stands. Members can differ in their site and coverage, and their own records have the known errors."], "members": [{"member": "BuNH2", "note": "1s of N in BuNH2, bonded to 2 H and C, and to Ti of the surface; counted from free BuNH2's N bonded to 2 H and C", "r²SCAN": 0.56, "HSE06": 0.63, "PBEsol": 0.49}, {"member": "BuOH", "note": "1s of O in BuOH, bonded to H and C, and to Ti of the surface; counted from free BuOH's O bonded to H and C", "r²SCAN": 0.44, "HSE06": 0.5, "PBEsol": 0.33}, {"member": "BuPO3H2", "note": "2p3/2 of P in BuPO3H2, bonded to 3 O and C; counted from free BuPO3H2's P bonded to 3 O and C; its sort is unchecked against measurements", "r²SCAN": -0.09, "HSE06": -0.04, "PBEsol": -0.19}], "agreement": {"margin": 0.1, "all methods": {"on_each_member's_sign": {"agree": 2, "disagree": 0, "too_close_to_tell": 1}, "on_each_pair's_order": {"agree": 3, "disagree": 0}}, "HSE06 against r²SCAN": {"on_each_member's_sign": {"agree": 2, "disagree": 0, "too_close_to_tell": 1}, "on_each_pair's_order": {"agree": 3, "disagree": 0}, "mean_difference": 0.06, "mean_absolute_difference_as_percent_of_the_mean_size": 16.5, "mean_absolute_difference_in_changes_between_members_as_percent_of_their_mean_size": 3.1}, "PBEsol against r²SCAN": {"on_each_member's_sign": {"agree": 2, "disagree": 0, "too_close_to_tell": 1}, "on_each_pair's_order": {"agree": 3, "disagree": 0}, "mean_difference": -0.0933, "mean_absolute_difference_as_percent_of_the_mean_size": 25.7, "mean_absolute_difference_in_changes_between_members_as_percent_of_their_mean_size": 6.2}}}, {"quantity": "C 1s binding energy from the clean face's vacuum level, in eV", "methods_and_checks": ["Plane-wave PAW DFT in VASP 6.6.1, as the difference of total energies with and without a core hole, corrected on a surface for the hole's periodic images. Each functional takes the same structure, which r²SCAN+rVV10 in our DFT code relaxed, mostly from a learned potential's proposal. Each element's binding energies are tied to one measured line, so the functionals' agreement on their size shows little, and it's their changes between members that test them. The runs have a frozen core, and on our test molecules r²SCAN's 2p shifts of Al, Si, P and S were on average 6 to 7% larger than all-electron PySCF's, by up to 0.6 eV, and some metals' were off by as large a share or more. A small shift whose initial- and final-state parts nearly cancel can be off by a larger one. A member with unlike atoms of an element gives the sort that its note names. Unless the quantity names an element, that atom can be of another element from one member to the next, as the one that binds comes first. Outside metals each face has its own zero, its vacuum level, so a change of binding energy between faces includes that of their potentials, and spectra wouldn't show it as it stands. Members can differ in their site and coverage, and their own records have the known errors."], "members": [{"member": "BuNH2", "note": "1s of C in BuNH2, bonded to 2 H, N and C", "r²SCAN": 291.42, "HSE06": 291.5, "PBEsol": 291.38}, {"member": "BuOH", "note": "1s of C in BuOH, bonded to 2 H, O and C", "r²SCAN": 292.09, "HSE06": 292.19, "PBEsol": 292.01}, {"member": "BuPO3H2", "note": "1s of C in BuPO3H2, bonded to 2 H, C and P; its sort is unchecked against measurements", "r²SCAN": 290.68, "HSE06": 290.79, "PBEsol": 290.68}], "agreement": {"margin": 0.1, "all methods": {"on_each_member's_sign": {"agree": 3, "disagree": 0}, "on_each_pair's_order": {"agree": 3, "disagree": 0}}, "HSE06 against r²SCAN": {"on_each_member's_sign": {"agree": 3, "disagree": 0}, "on_each_pair's_order": {"agree": 3, "disagree": 0}, "mean_difference": 0.0967, "mean_absolute_difference_as_percent_of_the_mean_size": 0.0, "mean_absolute_difference_in_changes_between_members_as_percent_of_their_mean_size": 2.1}, "PBEsol against r²SCAN": {"on_each_member's_sign": {"agree": 3, "disagree": 0}, "on_each_pair's_order": {"agree": 3, "disagree": 0}, "mean_difference": -0.04, "mean_absolute_difference_as_percent_of_the_mean_size": 0.0, "mean_absolute_difference_in_changes_between_members_as_percent_of_their_mean_size": 5.7}}}, {"quantity": "shift from the substrate's own line, of a surface atom that the species has changed, in eV", "methods_and_checks": ["Plane-wave PAW DFT in VASP 6.6.1, as the difference of total energies with and without a core hole, corrected on a surface for the hole's periodic images. Each functional takes the same structure, which r²SCAN+rVV10 in our DFT code relaxed, mostly from a learned potential's proposal. Each element's binding energies are tied to one measured line, so the functionals' agreement on their size shows little, and it's their changes between members that test them. The runs have a frozen core, and on our test molecules r²SCAN's 2p shifts of Al, Si, P and S were on average 6 to 7% larger than all-electron PySCF's, by up to 0.6 eV, and some metals' were off by as large a share or more. A small shift whose initial- and final-state parts nearly cancel can be off by a larger one. A member with unlike atoms of an element gives the sort that its note names. Unless the quantity names an element, that atom can be of another element from one member to the next, as the one that binds comes first. Outside metals each face has its own zero, its vacuum level, so a change of binding energy between faces includes that of their potentials, and spectra wouldn't show it as it stands. Members can differ in their site and coverage, and their own records have the known errors."], "members": [{"member": "BuNH2", "note": "2p3/2 of surface Ti bonded to 5 O, and to N of the species", "r²SCAN": -0.15, "HSE06": -0.22, "PBEsol": -0.12}, {"member": "BuOH", "note": "2p3/2 of surface Ti bonded to 5 O, and to O of the species", "r²SCAN": 0.03, "HSE06": 0.01, "PBEsol": 0.05}, {"member": "BuPO3H2", "note": "2p3/2 of surface Ti bonded to 5 O, and to O of the species; its sort is unchecked against measurements", "r²SCAN": 0.14, "HSE06": 0.15, "PBEsol": 0.14}], "agreement": {"margin": 0.1, "all methods": {"on_each_member's_sign": {"agree": 2, "disagree": 0, "too_close_to_tell": 1}, "on_each_pair's_order": {"agree": 2, "disagree": 0, "too_close_to_tell": 1}}, "HSE06 against r²SCAN": {"on_each_member's_sign": {"agree": 2, "disagree": 0, "too_close_to_tell": 1}, "on_each_pair's_order": {"agree": 3, "disagree": 0}, "mean_difference": -0.0267, "mean_absolute_difference_as_percent_of_the_mean_size": 31.2, "mean_absolute_difference_in_changes_between_members_as_percent_of_their_mean_size": 27.6}, "PBEsol against r²SCAN": {"on_each_member's_sign": {"agree": 2, "disagree": 0, "too_close_to_tell": 1}, "on_each_pair's_order": {"agree": 2, "disagree": 0, "too_close_to_tell": 1}, "mean_difference": 0.0167, "mean_absolute_difference_as_percent_of_the_mean_size": 15.6, "mean_absolute_difference_in_changes_between_members_as_percent_of_their_mean_size": 10.3}}}, {"quantity": "O 1s binding energy from the clean face's vacuum level, in eV", "methods_and_checks": ["Plane-wave PAW DFT in VASP 6.6.1, as the difference of total energies with and without a core hole, corrected on a surface for the hole's periodic images. Each functional takes the same structure, which r²SCAN+rVV10 in our DFT code relaxed, mostly from a learned potential's proposal. Each element's binding energies are tied to one measured line, so the functionals' agreement on their size shows little, and it's their changes between members that test them. The runs have a frozen core, and on our test molecules r²SCAN's 2p shifts of Al, Si, P and S were on average 6 to 7% larger than all-electron PySCF's, by up to 0.6 eV, and some metals' were off by as large a share or more. A small shift whose initial- and final-state parts nearly cancel can be off by a larger one. A member with unlike atoms of an element gives the sort that its note names. Unless the quantity names an element, that atom can be of another element from one member to the next, as the one that binds comes first. Outside metals each face has its own zero, its vacuum level, so a change of binding energy between faces includes that of their potentials, and spectra wouldn't show it as it stands. Members can differ in their site and coverage, and their own records have the known errors."], "members": [{"member": "BuOH", "note": "1s of O in BuOH, bonded to H and C, and to Ti of the surface", "r²SCAN": 539.08, "HSE06": 539.14, "PBEsol": 539.04}, {"member": "BuPO3H2", "note": "1s of O in BuPO3H2, bonded to P, and to Ti of the surface; its sort is unchecked against measurements", "r²SCAN": 537.02, "HSE06": 537.06, "PBEsol": 537.0}], "agreement": {"margin": 0.1, "all methods": {"on_each_member's_sign": {"agree": 2, "disagree": 0}, "on_each_pair's_order": {"agree": 1, "disagree": 0}}, "HSE06 against r²SCAN": {"on_each_member's_sign": {"agree": 2, "disagree": 0}, "on_each_pair's_order": {"agree": 1, "disagree": 0}, "mean_difference": 0.05, "mean_absolute_difference_as_percent_of_the_mean_size": 0.0, "mean_absolute_difference_in_changes_between_members_as_percent_of_their_mean_size": 1.0}, "PBEsol against r²SCAN": {"on_each_member's_sign": {"agree": 2, "disagree": 0}, "on_each_pair's_order": {"agree": 1, "disagree": 0}, "mean_difference": -0.03, "mean_absolute_difference_as_percent_of_the_mean_size": 0.0, "mean_absolute_difference_in_changes_between_members_as_percent_of_their_mean_size": 1.0}}}]}